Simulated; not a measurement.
{"series": "Permittivity and gap: Ruddlesden–Popper Caₙ₊₁HfₙO₃ₙ₊₁, stress-free", "what_changes": "n", "about": "These values are gathered from the members' own records, and the series may have further members that aren't given here. A pair of members is compared in the methods that have both. The methods disagree on it if two put it in opposite orders, each by more than any stated margin, and it's otherwise too close to tell if one is within that margin. Signs are counted likewise. A percentage is null where the mean size is within the margin. Agreement between methods doesn't show that they're right.", "quantities": [{"quantity": "1000 over the mean static permittivity", "methods_and_checks": ["DFT in VASP at 0 K, in small ordered cells, from structures that the learned potential PET-MAD proposed. Each functional has its own relaxations. A ferroelectric cell's permittivity is that of one frozen domain. So a dopant or strain that makes it more polar can lower it here, and yet raise it at room temperature, by bringing the Curie point nearer. No such permittivity has a check against measurements. Of the checks against measurements that bear on such cells, r²SCAN+rVV10 passed 2 and missed none, as the members' records say."], "members": [{"member": "1", "r²SCAN+rVV10": 57.5, "PBEsol": 53.3, "LDA": 56.0}, {"member": "2", "note": "By formal charges, its ions' shifts give a polarisation in µC/cm² of 13.9 in r²SCAN+rVV10, 14.4 in PBEsol and 15.1 in the LDA.", "r²SCAN+rVV10": 50.0, "PBEsol": 45.7, "LDA": 48.3}, {"member": "3", "note": "Its own record lists a doubt.", "r²SCAN+rVV10": 47.4, "PBEsol": 43.5, "LDA": 46.1}, {"member": "4", "note": "By formal charges, its ions' shifts give a polarisation in µC/cm² of 7.6 in r²SCAN+rVV10, 7.9 in PBEsol and 8.3 in the LDA.", "r²SCAN+rVV10": 44.6, "PBEsol": 40.5, "LDA": 42.8}, {"member": "∞, the perovskite", "r²SCAN+rVV10": 36.8, "PBEsol": 32.6, "LDA": 34.7}], "agreement": {"margin": 0.6, "all methods": {"on_each_member's_sign": {"agree": 5, "disagree": 0}, "on_each_pair's_order": {"agree": 10, "disagree": 0}}, "PBEsol against r²SCAN+rVV10": {"on_each_member's_sign": {"agree": 5, "disagree": 0}, "on_each_pair's_order": {"agree": 10, "disagree": 0}, "mean_difference": -4.14, "mean_absolute_difference_as_percent_of_the_mean_size": 8.8, "mean_absolute_difference_in_changes_between_members_as_percent_of_their_mean_size": 1.9}, "LDA against r²SCAN+rVV10": {"on_each_member's_sign": {"agree": 5, "disagree": 0}, "on_each_pair's_order": {"agree": 10, "disagree": 0}, "mean_difference": -1.68, "mean_absolute_difference_as_percent_of_the_mean_size": 3.6, "mean_absolute_difference_in_changes_between_members_as_percent_of_their_mean_size": 4.1}}}, {"quantity": "the permittivity between fields of ±1 MV/cm along the most polarisable axis", "methods_and_checks": ["DFT in VASP at 0 K, in small ordered cells, from structures that the learned potential PET-MAD proposed. Each functional has its own relaxations. For such cells it has no check against measurements."], "members": [{"member": "1", "r²SCAN+rVV10": 19.2, "PBEsol": 20.9, "LDA": 19.6}, {"member": "2", "r²SCAN+rVV10": 20.9, "PBEsol": 23.0, "LDA": 21.5}, {"member": "3", "note": "Its own record lists a doubt.", "r²SCAN+rVV10": 21.7, "PBEsol": 23.6, "LDA": 22.0}, {"member": "4", "r²SCAN+rVV10": 22.7, "PBEsol": 25.7, "LDA": 24.7}, {"member": "∞, the perovskite", "r²SCAN+rVV10": 34.5, "PBEsol": 40.8, "LDA": 38.3}], "agreement": {"margin": 1.0, "all methods": {"on_each_member's_sign": {"agree": 5, "disagree": 0}, "on_each_pair's_order": {"agree": 8, "disagree": 0, "too_close_to_tell": 2}}, "PBEsol against r²SCAN+rVV10": {"on_each_member's_sign": {"agree": 5, "disagree": 0}, "on_each_pair's_order": {"agree": 8, "disagree": 0, "too_close_to_tell": 2}, "mean_difference": 3.0, "mean_absolute_difference_as_percent_of_the_mean_size": 12.6, "mean_absolute_difference_in_changes_between_members_as_percent_of_their_mean_size": 31.8}, "LDA against r²SCAN+rVV10": {"on_each_member's_sign": {"agree": 5, "disagree": 0}, "on_each_pair's_order": {"agree": 8, "disagree": 0, "too_close_to_tell": 2}, "mean_difference": 1.42, "mean_absolute_difference_as_percent_of_the_mean_size": 6.0, "mean_absolute_difference_in_changes_between_members_as_percent_of_their_mean_size": 26.5}}}, {"quantity": "the gap, in eV", "methods_and_checks": ["DFT in VASP at 0 K, in small ordered cells, from structures that the learned potential PET-MAD proposed. Each functional has its own relaxations, but for the hybrids and any G₀W₀, which are on the r²SCAN+rVV10 structures. Of the checks against measurements that bear on such cells, HSE06 passed 1 and missed none, as the members' records say."], "members": [{"member": "1", "r²SCAN+rVV10": 4.94, "PBEsol": 4.37, "LDA": 4.33, "HSE06": 6.1, "dielectric-dependent hybrid": 6.84}, {"member": "2", "r²SCAN+rVV10": 5.06, "PBEsol": 4.46, "LDA": 4.43, "HSE06": 6.2, "dielectric-dependent hybrid": 6.85}, {"member": "3", "note": "Its own record lists a doubt.", "r²SCAN+rVV10": 5.13, "PBEsol": 4.54, "LDA": 4.52, "HSE06": 6.26, "dielectric-dependent hybrid": 6.88}, {"member": "4", "r²SCAN+rVV10": 5.09, "PBEsol": 4.49, "LDA": 4.46, "HSE06": 6.22, "dielectric-dependent hybrid": 6.81}, {"member": "∞, the perovskite", "r²SCAN+rVV10": 5.05, "PBEsol": 4.45, "LDA": 4.42, "HSE06": 6.17, "dielectric-dependent hybrid": 6.69}], "agreement": {"margin": 0.02, "all methods": {"on_each_member's_sign": {"agree": 5, "disagree": 0}, "on_each_pair's_order": {"agree": 5, "disagree": 3, "too_close_to_tell": 2}}, "PBEsol against r²SCAN+rVV10": {"on_each_member's_sign": {"agree": 5, "disagree": 0}, "on_each_pair's_order": {"agree": 9, "disagree": 0, "too_close_to_tell": 1}, "mean_difference": -0.592, "mean_absolute_difference_as_percent_of_the_mean_size": 11.7, "mean_absolute_difference_in_changes_between_members_as_percent_of_their_mean_size": 16.7}, "LDA against r²SCAN+rVV10": {"on_each_member's_sign": {"agree": 5, "disagree": 0}, "on_each_pair's_order": {"agree": 9, "disagree": 0, "too_close_to_tell": 1}, "mean_difference": -0.622, "mean_absolute_difference_as_percent_of_the_mean_size": 12.3, "mean_absolute_difference_in_changes_between_members_as_percent_of_their_mean_size": 14.3}, "HSE06 against r²SCAN+rVV10": {"on_each_member's_sign": {"agree": 5, "disagree": 0}, "on_each_pair's_order": {"agree": 8, "disagree": 0, "too_close_to_tell": 2}, "mean_difference": 1.14, "mean_absolute_difference_as_percent_of_the_mean_size": 22.5, "mean_absolute_difference_in_changes_between_members_as_percent_of_their_mean_size": 21.4}, "dielectric-dependent hybrid against r²SCAN+rVV10": {"on_each_member's_sign": {"agree": 5, "disagree": 0}, "on_each_pair's_order": {"agree": 5, "disagree": 3, "too_close_to_tell": 2}, "mean_difference": 1.76, "mean_absolute_difference_as_percent_of_the_mean_size": 34.8, "mean_absolute_difference_in_changes_between_members_as_percent_of_their_mean_size": 140.5}}}]}